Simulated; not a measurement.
{"formula": "ZnAu2F8", "space_group": "P4/mcc", "property": "Mössbauer parameters", "of": {"nucleus": "197Au"}, "method": {"name": "r²SCAN", "program": "dft", "known_error": "Those of linear gold(I) were 11 to 38% too small, and those of square-planar gold(III) up to 1.9 mm/s off, most of all where the measured one is near zero."}, "notes": ["Spin–orbit coupling is left out, which can move the gradients at and beside Au. In our tests it moved some heavy elements' by next to nothing, and Bi's in Bi₂Se₃ by over half.", "The remaining notes are on the crystal's structure and ground state.", "In our tests on compounds of Rh, Ir, Pd, Pt or Au with oxygen or a halogen, the gap in r²SCAN was typically 30 to 50% narrower than HSE06's, which may itself be too wide."], "structure": {"cell": {"a": 5.623, "c": 9.868}, "sites": [["Zn", "2a", 0, 0, 0.25], ["Au", "4e", 0, 0.5, 0], ["F", "16n", 0.1415, 0.2954, 0.1359]], "relaxed_in": "r²SCAN", "starting_structure": "a guess, made by putting other elements into another crystal's structure, and relaxing or resizing it with learned potentials"}, "values": {"sites": {"Au": {"isomer_shift_mm_per_s": null, "quadrupole_splitting_mm_per_s": -2.54, "Vzz_1e21_V_per_m2": -23.8, "asymmetry": 0.15, "Vzz_axis": "at right angles to c"}}}, "ground_state": {"method": "r²SCAN", "program": "dft", "energy_above_hull_meV_per_atom": 24, "magnetic_order": "none"}, "notes_on_the_results": {"notes": ["The parameters are for atoms at rest. Velocities are for the γ ray of 77.3 keV. The splitting has the sign of eQVzz, for the ground level's tabulated quadrupole moment Q of +547 mb (Stone, IAEA, INDC(NDS)-0833, 2021).", "At Au the isomer shift comes out as −0.95 mm/s.", "By Löwdin's projections in the DFT code, Au's d orbitals hold 8.82 electrons, and dxy + dx²−y² − (dxz + dyz)/2 − dz² is −0.92, with z along the axis of Vzz. These counts move charge from anions to cations, so they compare only between sites with like neighbours, and to about 0.03 electron. A positive imbalance makes Vzz more positive, but uneven p orbitals, which aren't counted, often outweigh it.", "The isomer shift is against a source in Pt, from the density at the nucleus by a straight line that is fitted to the measured shifts of 12 sites. It misses those by nearly a fifth of their range, so the shift isn't given as a value.", "The remaining notes are on the crystal's structure and ground state.", "The crystal lies 24 meV per atom above another structure of this formula, a measured one (COD 1510406) in space group P2_1/c."]}, "run_times": {"this_property": ["r²SCAN single point with electric field gradients (22 atoms, 128 k-points): 16 s on 4 vCPUs (Intel Xeon).", "r²SCAN single point (22 atoms, 128 k-points): 19 s on 4 vCPUs (AMD EPYC).", "Together these used 2.3 vCPU-minutes."]}}